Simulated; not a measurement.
{"formula": "CoNi2Pt", "space_group": "I-4m2", "property": "magnetic moments under pressure", "method": {"name": "r²SCAN, from cells of slightly less and more volume with the shape and atoms relaxed, at 0 K", "program": "dft", "known_error": "In our tests of r²SCAN on three strongly magnetic metals, the net moment's fall with pressure was within 12% of the measured one in two of them, but three times too small in YFe₂, and in 29 crystals whose d ln m/d ln V was 1 or more, another meta-GGA found no magnetic order in half, and typically differed by a factor of two in the rest."}, "notes": ["The values leave out spin–orbit coupling.", "The remaining notes are on the crystal's structure and ground state.", "r²SCAN puts the magnetic metals Cr, Fe and Co too low in energy beside many of their compounds, so one that has been made can seem unstable, most of all where that element is among its competing phases.", "r²SCAN can give a metal moments that are too large, or that the real one lacks, and can choose the wrong order."], "caution": "Some of these results are doubtful; see the notes after them.", "values": {"log_moment_slope_with_log_volume": 0.64, "hydrostatic_bulk_modulus_GPa": 217}, "structure": {"cell": {"a": 3.635, "c": 7.239}, "sites": [["Co", "2a", 0, 0, 0], ["Ni", "2b", 0, 0, 0.5], ["Ni", "2c", 0, 0.5, 0.25], ["Pt", "2d", 0, 0.5, 0.75]], "relaxed_in": "r²SCAN", "starting_structure": "a calculated one from the Alexandria database"}, "ground_state": {"method": "r²SCAN", "program": "dft", "energy_above_hull_meV_per_atom": 19, "magnetic_order": "ferromagnetic"}, "notes_on_the_results": {"notes": ["With 2% less and more volume (steps of 0.02 in ln V), and the shape and atoms relaxed, in the same magnetic order, the pressure changes by +4.56 and −4.12 GPa, which is a bulk modulus of 217 GPa. Each 1% of volume changes a by 0.36% and c by 0.28%.", "The integral of the spin density's size, which is 1.14 μB per atom, changes by −1.27% when squeezed and by +1.28% when stretched, so d ln m/d ln V is 0.64. The net moment changes by −0.044 and +0.045 μB per formula unit.", "Its elastic constants give a hydrostatic bulk modulus of 173 GPa instead, so the modulus and any slopes are rough."]}, "run_times": {"this_property": ["r²SCAN relaxation in a fixed cell, 5 runs (4 atoms, 4,500 k-points, spin-polarised, 1 step): 21 to 25 s each on 16 vCPUs (AMD EPYC), summing to 1.9 min."]}}